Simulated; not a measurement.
{"subject": "Diffusion of Ag in place of Cu, with one Cu vacancy, along the (211) twin boundary of CuAl2 (θ phase)", "series": ["Vacancies, alone or with a guest, diffusing along the (211) twin boundary of CuAl2 (θ phase), in which the moving element changes", "Diffusion of Ag in place of Cu, with one Cu vacancy, along grain boundaries of CuAl2 (θ phase), in which the boundary changes"], "method": "Plane-wave PAW r²SCAN, at a cutoff of 450 eV, with no spin–orbit coupling, zero-point energy, tunnelling or entropy. The periodic cell has 144 sites and one defect, 8.4 Å from its images. Its size is fixed, as are the atoms at its second boundary, 14.1 Å away. The perfect crystal's cell has 96 sites, and meshes that are about as dense. A learned potential proposed the defect's forms and the hops between them, some of several atoms at once, within about 4.5 Å of the boundary. An optimiser of ours then relaxed on r²SCAN's forces the forms that might be lowest, and the forms and saddles of the lowest routes, aiming at 0.03 eV/Å, on 5 k-points and with a Gaussian smearing of 0.25 eV. Those runs had no spin. It passed by those of the host's hops that the potential, corrected by the case's DFT results, put about 0.3 eV or more under their route's top. Hops in which atoms pass from site to site in a ring round the cell, or that take an antisite about half its width from the rest of the defect, were left out. Each relaxed hop was traced from end to end, in steps that move no atom by more than about 1 Å, so a short one may have no points but its ends and its top. No frequencies were calculated. Each energy is a single point on 27 k-points, with a search for lower electronic states, extrapolated from a smearing of 0.15 eV. There the program solves a few k-points and interpolates to the rest, and the search's trials take a coarser mesh. The other methods are such single points on r²SCAN's deciding structures, on 27 k-points, scaled to their own volume of CuAl2: PBEsol (360 eV, lengths × 1.0011) and RPBE (360 eV, lengths × 1.0199). Lengths, charges and moments are r²SCAN's. A route is a chain of hops that carries Ag on without end, at least partly along the named direction, and its migration barrier is its highest point over that defect's lowest form. A guest and its vacancy or extra atom travel together, within about half the cell's width, so routes on which they part are left out. Of the host's atoms only Cu was sent from site to site, so forms and routes with antisites weren't sought, though any that turned up count. They could raise or lower the barrier. Each migration barrier counts from the lowest state in its own cell, so where the boundary binds the mover it can have a higher one than the crystal and still carry more.", "known_errors": "In random cases without a gap, a second search, twice as hard and on another potential, changed the easiest direction's value by 0.03 eV on average (2% of the mean value), and by over 0.1 eV in 4 of 32, and the other direction's by 0.02 eV on average (1% of the mean value), and by over 0.1 eV in 3 of 32. In tests, mostly of metals' grain boundaries, a new search in a cell of about twice the area changed the easiest direction's value by 0.15 eV on average (8% of the mean value), and by over 0.1 eV in 7 of 12, and the other direction's by 0.13 eV on average (6% of the mean value), and by over 0.1 eV in 3 of 11. One ordered boundary or interface at 0 K isn't a real one, which is more disordered and has many routes. ", "lab_check": "Too few measurements could be compared to pass or fail our migration barriers in conducting compounds. The mean error of r²SCAN was 1.56 eV for 3 loosely measured activation energies of guests in films of TiN (205% of their size, with all of ours too high). Such measurements disagree widely, and a film may have open gaps between its grains.", "clean_boundary": {"method": "r²SCAN", "crystal": "θ phase", "disorientation_deg": 68.16, "energy_J_m2": 0.283, "excess_volume_A": -0.0, "work_of_separation_J_m2": 2.2, "roomiest_hole_radius_A": 2.11, "roomiest_hole_radius_in_the_bulk_A": 1.85, "repeat_in_coincidence_cells": 1, "found_by": "A search of 873 trials on interatomic potentials, ranked by the learned PET-MAD, varied the grains' slide, the boundary's number of atoms and its repeat, at the crystal's composition. r²SCAN relaxed the lowest candidates, and this is the lowest of those that ended soundly, or the simplest that ties with it."}, "doubts": ["At the boundary a lone Cu vacancy's lowest route passes through antisites in r²SCAN. Those weren't sought systematically beside the guest, so the guest's barrier may be too high, and its values don't compare with that vacancy's.", "Some of these results are doubtful; see the notes after them."], "in_the_perfect_crystal": [{"defect": "Ag in place of Cu, with one Cu vacancy", "searched": {"PET-MAD": {"starts": 111, "forms": 48, "paths": 180}, "r²SCAN": {"forms": 5, "paths": 4}}, "forms": [{"form": "A", "Ag": {"neighbours_A": {"Al": [2.58, 2.58, 2.58, 2.58, 2.7, 2.7, 2.7, 2.7], "Cu": [2.62]}, "next_atom_beyond_those_A": 4.01, "Voronoi_volume_A3": 15.2, "from_the_nearest_Cu_site_A": 0.22, "Bader_charge_e": -2.36}, "emptiest_Cu_site_before_it_was_emptied": {"neighbours_A": {"Cu": [2.4, 2.4], "Al": [2.56, 2.56, 2.56, 2.56, 2.56, 2.56, 2.56, 2.56]}, "next_atom_beyond_those_A": 4.24, "Voronoi_volume_A3": 12.1}, "nearest_atom_to_that_site_now_A": 2.18, "Ag_to_that_A": 2.18, "over_the_lowest_form_eV": {"r²SCAN": 0.0}}, {"form": "B", "Ag": {"neighbours_A": {"Cu": [2.46, 2.46], "Al": [2.64, 2.64, 2.64, 2.65, 2.65, 2.65, 2.66, 2.7]}, "next_atom_beyond_those_A": 4.22, "Voronoi_volume_A3": 13.5, "from_the_nearest_Cu_site_A": 0.02, "Bader_charge_e": -2.17}, "emptiest_Cu_site_before_it_was_emptied": {"neighbours_A": {"Cu": [2.4, 2.4], "Al": [2.56, 2.56, 2.56, 2.56, 2.56, 2.56, 2.56, 2.56]}, "next_atom_beyond_those_A": 4.24, "Voronoi_volume_A3": 12.1}, "nearest_atom_to_that_site_now_A": 2.33, "Ag_to_that_A": 4.86, "over_the_lowest_form_eV": {"r²SCAN": 0.23}}, {"form": "C", "Ag": {"neighbours_A": {"Cu": [2.6, 2.72], "Al": [2.72, 2.73, 2.74, 2.8, 2.96, 2.99, 3.11, 3.12, 3.15]}, "next_atom_beyond_those_A": 3.37, "Voronoi_volume_A3": 17.4, "from_the_nearest_Cu_site_A": 2.29, "Bader_charge_e": -0.77}, "antisites": ["Ag on Al, 2.6 Å from the empty site", "Al on Cu, 4.9 Å from the empty site"], "element_of_the_empty_site": "Cu", "emptiest_Cu_site_before_it_was_emptied": {"neighbours_A": {"Cu": [2.4, 2.4], "Al": [2.56, 2.56, 2.56, 2.56, 2.56, 2.56, 2.56, 2.56]}, "next_atom_beyond_those_A": 4.24, "Voronoi_volume_A3": 12.1}, "nearest_atom_to_that_site_now_A": 0.11, "Ag_to_that_A": 2.85, "host_atoms_well_off_their_sites": 1, "over_the_lowest_form_eV": {"r²SCAN": 0.44}}, {"form": "D", "Ag": {"neighbours_A": {"Cu": [2.59, 2.86], "Al": [2.63, 2.72, 2.79, 2.82, 2.94, 2.97, 3.05, 3.09, 3.14]}, "next_atom_beyond_those_A": 3.29, "Voronoi_volume_A3": 17.2, "from_the_nearest_Cu_site_A": 2.32, "Bader_charge_e": -0.84}, "antisites": ["Ag on Al, 2.6 Å from the empty site", "Al on Cu, 4.2 Å from the empty site"], "element_of_the_empty_site": "Cu", "emptiest_Cu_site_before_it_was_emptied": {"neighbours_A": {"Cu": [2.4, 2.4], "Al": [2.56, 2.56, 2.56, 2.56, 2.56, 2.56, 2.56, 2.56]}, "next_atom_beyond_those_A": 4.24, "Voronoi_volume_A3": 12.1}, "nearest_atom_to_that_site_now_A": 0.03, "Ag_to_that_A": 2.66, "host_atoms_well_off_their_sites": 1, "over_the_lowest_form_eV": {"r²SCAN": 0.47}}], "main_hops": [{"hop": 1, "between_forms": ["B", "C"], "atoms_that_move_A": [["Ag", 2.27], ["Al", 2.27]], "Ag_at_the_top": {"neighbours_A": {"Cu": [2.51, 2.74], "Al": [2.52, 2.54, 2.67, 2.69, 2.79]}, "next_atom_beyond_those_A": 3.2, "Voronoi_volume_A3": 16.4}, "top_over_its_two_ends_eV": {"r²SCAN": [0.89, 0.68]}, "top_over_the_lowest_form_eV": {"r²SCAN": 1.12}}, {"hop": 2, "between_forms": ["C", "D"], "atoms_that_move_A": [["Cu", 2.35]], "Cu_at_the_top": {"neighbours_A": {"Al": [2.35, 2.42, 2.43], "Ag": [2.53]}, "next_atom_beyond_those_A": 3.01, "Voronoi_volume_A3": 15.6}, "top_over_its_two_ends_eV": {"r²SCAN": [0.92, 0.9]}, "top_over_the_lowest_form_eV": {"r²SCAN": 1.37}}], "lowest_route_in_any_direction": {"hops_in_a_repeat": 8, "repeat_A": 4.8, "highest_hop": 2, "migration_barrier_eV": {"r²SCAN": 1.37, "PBEsol": 1.4, "RPBE": 1.13}}}], "at_the_boundary": [{"defect": "Ag in place of Cu, with one Cu vacancy", "searched": {"PET-MAD": {"starts": 542, "forms": 357, "paths": 679}, "r²SCAN": {"forms": 35, "paths": 21, "further_tops_looked_at": 5}}, "forms": [{"form": "A", "Ag": {"height_A": 0.84, "neighbours_A": {"Al": [2.59, 2.6, 2.62, 2.74, 2.75, 2.84, 2.99, 3.18, 3.23], "Cu": [2.6, 2.76]}, "next_atom_beyond_those_A": 3.63, "Voronoi_volume_A3": 16.6, "from_the_nearest_Cu_site_A": 0.46}, "emptiest_Cu_site_before_it_was_emptied": {"height_A": 1.82, "neighbours_A": {"Cu": [2.38, 2.46], "Al": [2.49, 2.52, 2.55, 2.57, 2.57, 2.61, 2.62, 2.71]}, "next_atom_beyond_those_A": 3.57, "Voronoi_volume_A3": 12.7}, "nearest_atom_to_that_site_now_A": 1.96, "Ag_to_that_A": 1.96, "over_the_lowest_form_eV": {"r²SCAN": 0.0}}, {"form": "B", "Ag": {"height_A": 0.79, "neighbours_A": {"Cu": [2.57, 2.91], "Al": [2.58, 2.66, 2.67, 2.72, 2.84, 2.87, 2.92, 3.12, 3.25, 3.26]}, "next_atom_beyond_those_A": 3.97, "Voronoi_volume_A3": 16.2, "from_the_nearest_Cu_site_A": 2.54, "Bader_charge_e": -1.32}, "antisites": ["Ag on Al, 2.5 Å from the empty site", "Al on Cu, 2.5 Å from the empty site"], "element_of_the_empty_site": "Cu", "emptiest_Cu_site_before_it_was_emptied": {"height_A": 1.74, "neighbours_A": {"Cu": [2.42, 2.47, 2.56], "Al": [2.46, 2.49, 2.49, 2.51, 2.52, 2.52, 2.63]}, "next_atom_beyond_those_A": 3.93, "Voronoi_volume_A3": 11.9}, "nearest_atom_to_that_site_now_A": 2.04, "Ag_to_that_A": 2.72, "host_atoms_well_off_their_sites": 1, "over_the_lowest_form_eV": {"r²SCAN": 0.03}}, {"form": "C", "Ag": {"height_A": 1.48, "neighbours_A": {"Al": [2.6, 2.61, 2.63, 2.64, 2.73, 2.75, 2.88, 2.92, 3.08], "Cu": [2.82]}, "next_atom_beyond_those_A": 3.52, "Voronoi_volume_A3": 16.7, "from_the_nearest_Cu_site_A": 0.45}, "emptiest_Cu_site_before_it_was_emptied": {"height_A": 0.71, "neighbours_A": {"Cu": [2.38, 2.42, 2.47], "Al": [2.54, 2.55, 2.56, 2.57, 2.64, 2.67, 2.78]}, "next_atom_beyond_those_A": 3.09, "Voronoi_volume_A3": 12.7}, "nearest_atom_to_that_site_now_A": 1.99, "Ag_to_that_A": 1.99, "over_the_lowest_form_eV": {"r²SCAN": 0.04}}, {"form": "D", "Ag": {"height_A": 1.2, "neighbours_A": {"Cu": [2.57, 2.74, 2.89], "Al": [2.66, 2.72, 2.8, 2.84, 2.98, 3.0, 3.03, 3.2]}, "next_atom_beyond_those_A": 3.29, "Voronoi_volume_A3": 17.4, "from_the_nearest_Cu_site_A": 2.29, "Bader_charge_e": -0.66}, "antisites": ["Ag on Al, 2.5 Å from the empty site", "Al on Cu, 2.4 Å from the empty site", "Al on Cu, 4.2 Å from the empty site", "Cu on Al, 2.6 Å from the empty site"], "element_of_the_empty_site": "Cu", "emptiest_Cu_site_before_it_was_emptied": {"height_A": 0.71, "neighbours_A": {"Cu": [2.38, 2.42, 2.47], "Al": [2.54, 2.55, 2.56, 2.57, 2.64, 2.67, 2.78]}, "next_atom_beyond_those_A": 3.09, "Voronoi_volume_A3": 12.7}, "nearest_atom_to_that_site_now_A": 0.2, "Ag_to_that_A": 2.61, "host_atoms_well_off_their_sites": 3, "over_the_lowest_form_eV": {"r²SCAN": 0.37}}, {"form": "E", "Ag": {"height_A": 1.77, "neighbours_A": {"Al": [2.41, 2.57, 2.62, 2.66, 2.69, 2.71, 2.72, 2.84], "Cu": [2.54, 2.79]}, "next_atom_beyond_those_A": 3.33, "Voronoi_volume_A3": 14.2, "from_the_nearest_Cu_site_A": 0.05}, "antisites": ["Al on Cu, 4.9 Å from the empty site", "Cu on Al, 2.6 Å from the empty site"], "element_of_the_empty_site": "Cu", "emptiest_Cu_site_before_it_was_emptied": {"height_A": 0.71, "neighbours_A": {"Cu": [2.38, 2.42, 2.47], "Al": [2.54, 2.55, 2.56, 2.57, 2.64, 2.67, 2.78]}, "next_atom_beyond_those_A": 3.09, "Voronoi_volume_A3": 12.7}, "nearest_atom_to_that_site_now_A": 0.33, "Ag_to_that_A": 2.36, "host_atoms_well_off_their_sites": 2, "over_the_lowest_form_eV": {"r²SCAN": 0.79}}], "main_hops": [{"hop": 1, "between_forms": ["one that isn't listed", "one that isn't listed"], "atoms_that_move_A": [["Cu", 2.22], ["Al", 2.06]], "Cu_at_the_top": {"height_A": 1.04, "neighbours_A": {"Al": [2.38, 2.41, 2.48, 2.53, 2.7], "Ag": [2.46]}, "next_atom_beyond_those_A": 3.04, "Voronoi_volume_A3": 15.9}, "top_over_the_lowest_form_eV": {"r²SCAN": 0.91}}, {"hop": 2, "between_forms": ["one that isn't listed", "C"], "atoms_that_move_A": [["Al", 2.73], ["Cu", 2.31]], "Al_at_the_top": {"height_A": 0.93, "neighbours_A": {"Ag": [2.43], "Al": [2.49, 2.62, 2.68, 2.74], "Cu": [2.72, 2.72, 2.73]}, "next_atom_beyond_those_A": 3.27, "Voronoi_volume_A3": 16.8}, "top_over_the_lowest_form_eV": {"r²SCAN": 0.94}}, {"hop": 3, "between_forms": ["one that isn't listed", "one that isn't listed"], "atoms_that_move_A": [["Ag", 2.32], ["Al", 2.11]], "Ag_at_the_top": {"height_A": 1.93, "neighbours_A": {"Al": [2.5, 2.56, 2.6, 2.65, 2.76], "Cu": [2.55, 2.79, 3.07]}, "next_atom_beyond_those_A": 3.19, "Voronoi_volume_A3": 16.3}, "top_over_the_lowest_form_eV": {"r²SCAN": 0.95}}, {"hop": 4, "between_forms": ["D", "E"], "atoms_that_move_A": [["Al", 2.56], ["Ag", 2.28]], "Ag_at_the_top": {"height_A": 1.67, "neighbours_A": {"Al": [2.46, 2.57, 2.62, 2.74, 2.75, 2.77, 2.78, 2.87, 3.24], "Cu": [2.53, 2.86]}, "next_atom_beyond_those_A": 3.82, "Voronoi_volume_A3": 15.1, "Bader_charge_e": -1.78}, "top_over_its_two_ends_eV": {"r²SCAN": [0.61, 0.18]}, "top_over_the_lowest_form_eV": {"r²SCAN": 0.98}}], "lowest_route_along_[01-1]": {"hops_in_a_repeat": 12, "repeat_A": {"[01-1]": 0.84, "normal to [01-1]": 4.8}, "highest_hop": 4, "migration_barrier_eV": {"r²SCAN": 0.98, "PBEsol": 1.0, "RPBE": 0.86}}, "lowest_route_along_the_normal_to_[01-1]": {"hops_in_a_repeat": 12, "repeat_A": {"[01-1]": 0.84, "normal to [01-1]": 4.8}, "highest_hop": 4, "migration_barrier_eV": {"r²SCAN": 0.98, "PBEsol": 1.0, "RPBE": 0.86}}}], "result": {"in the perfect crystal": {"migration_barrier_eV": {"r²SCAN": 1.37, "PBEsol": 1.4, "RPBE": 1.13}}, "along [01-1]": {"migration_barrier_eV": {"r²SCAN": 0.98, "PBEsol": 1.0, "RPBE": 0.86}}, "along the normal to [01-1]": {"migration_barrier_eV": {"r²SCAN": 0.98, "PBEsol": 1.0, "RPBE": 0.86}}, "segregation_energy_eV_negative_if_bound": {"r²SCAN": -0.58, "PBEsol": -0.49, "RPBE": -0.5}, "easiest_top_over_the_lowest_state_in_the_perfect_crystal_eV": {"r²SCAN": 0.4, "PBEsol": 0.51, "RPBE": 0.36}, "easiest_direction_less_the_perfect_crystal_eV": {"r²SCAN": -0.39, "PBEsol": -0.4, "RPBE": -0.26}, "agreement": "The methods agree on the sign. In r²SCAN, PBEsol and RPBE the migration barrier is lower along the boundary. They span 0.14 eV, or 35% of the largest.", "with_the_segregation_energy_counted": {"about": "That difference plus the segregation energy is the change in the activation energy of the flux that this defect carries, while it's dilute and in equilibrium with the perfect crystal. A strongly bound one soon fills its sites, and then gains less. Another defect may carry more.", "easiest_direction_less_the_perfect_crystal_eV": {"r²SCAN": -0.97, "PBEsol": -0.9, "RPBE": -0.76}, "agreement": "The methods agree on the sign. In r²SCAN, PBEsol and RPBE that flux has a lower activation energy along the boundary. They span 0.21 eV, or 22% of the largest."}, "log10_rates": {"about": "The common logarithm of (kT/h) exp(−E/kT), per second, with that migration barrier as E. The prefactor is assumed, and entropies and correlation are left out, so it may be off by a few powers of ten. It's for a defect that is already there.", "at_100_C": {"easiest direction": {"r²SCAN": -0.3, "PBEsol": -0.6, "RPBE": 1.3, "spread": 1.9}, "perfect crystal": {"r²SCAN": -5.6, "PBEsol": -6.0, "RPBE": -2.4, "spread": 3.6}}, "at_400_C": {"easiest direction": {"r²SCAN": 5.8, "PBEsol": 5.7, "RPBE": 6.7, "spread": 1.0}, "perfect crystal": {"r²SCAN": 2.9, "PBEsol": 2.7, "RPBE": 4.7, "spread": 2.0}}}}, "structures": {"of": "Ag in place of Cu, with one Cu vacancy, at the boundary, relaxed in r²SCAN", "cell_A": [[6.8402, -4.8015, 0.0], [1.689, 9.603, 0.0], [0.0, 0.0, 28.1067]], "boundary_at_z_A": 14.05, "symbols": "Al Al Al Al Al Al Al Al Al Al Al Al Al Al Al Al Cu Cu Cu Cu Cu Cu Cu Cu Al Al Al Al Al Al Al Al Al Al Al Al Al Al Al Al Al Al Al Al Al Al Al Al Al Al Al Al Al Al Al Al Al Al Al Al Al Al Al Al Al Al Al Al Al Al Al Al Al Al Al Al Al Al Al Al Al Al Al Al Al Al Al Al Al Al Al Al Al Al Al Al Al Al Al Al Al Al Al Al Cu Cu Cu Cu Cu Cu Cu Cu Cu Cu Cu Cu Cu Cu Cu Cu Cu Cu Cu Cu Cu Cu Cu Cu Cu Cu Cu Cu Cu Cu Cu Cu Cu Cu Cu Cu Cu Cu Ag", "lowest_form_A": [[5.3, 4.05, 1.02], [6.82, 1.18, 1.32], [2.38, 4.43, 1.5], [3.8, 1.88, 1.7], [5.43, 0.67, 26.75], [0.71, 0.08, 27.03], [3.82, 3.08, 27.09], [7.02, 2.82, 27.39], [6.14, 8.85, 1.02], [7.67, 5.98, 1.32], [3.22, 9.23, 1.5], [4.64, 6.68, 1.7], [6.27, 5.47, 26.75], [1.55, 4.88, 27.03], [4.67, 7.88, 27.09], [7.87, 7.62, 27.39], [1.46, 2.08, 0.71], [7.63, 3.55, 1.82], [1.59, 2.34, 26.37], [3.09, 0.71, 27.65], [2.31, 6.88, 0.71], [8.48, 8.35, 1.82], [2.43, 7.14, 26.37], [3.93, 5.51, 27.65], [1.46, 2.06, 3.26], [3.85, 4.23, 3.68], [6.16, 2.61, 3.71], [8.48, 4.71, 4.01], [5.3, 0.23, 5.62], [7.65, 2.38, 5.93], [2.32, 0.75, 6.06], [4.66, 2.91, 6.35], [2.31, 3.16, 7.96], [3.81, 0.52, 8.29], [6.99, 3.7, 8.36], [0.82, 1.04, 8.69], [6.15, 1.33, 10.27], [0.82, 3.44, 10.56], [3.19, 1.82, 10.74], [5.5, 4.02, 11.06], [3.14, 4.17, 12.72], [7.86, 4.8, 12.96], [4.72, 1.73, 13.02], [1.53, 2.04, 13.36], [3.24, 0.76, 15.09], [1.61, 3.75, 15.43], [5.99, 0.2, 15.61], [4.75, 2.92, 15.79], [7.07, 2.74, 17.44], [4.62, 0.58, 17.8], [2.35, 2.19, 17.74], [0.05, 0.07, 18.05], [3.22, 4.58, 19.67], [0.9, 2.44, 19.98], [6.22, 4.05, 20.11], [3.87, 1.89, 20.42], [6.24, 1.66, 22.03], [4.74, 4.3, 22.35], [1.56, 1.11, 22.41], [7.73, 3.79, 22.76], [2.41, 3.5, 24.33], [7.73, 1.41, 24.61], [5.36, 3.0, 24.82], [3.06, 0.8, 25.09], [2.3, 6.86, 3.27], [4.69, 9.03, 3.68], [7.0, 7.42, 3.71], [9.33, 9.51, 4.01], [6.15, 5.03, 5.62], [8.49, 7.18, 5.93], [3.16, 5.56, 6.06], [5.5, 7.71, 6.35], [3.15, 7.96, 7.96], [4.65, 5.32, 8.28], [7.83, 8.5, 8.35], [1.67, 5.82, 8.68], [6.99, 6.13, 10.28], [1.68, 8.24, 10.56], [4.05, 6.62, 10.74], [6.34, 8.84, 11.02], [4.02, 9.06, 12.65], [8.73, 9.58, 13.07], [5.58, 6.52, 13.05], [2.56, 6.86, 13.16], [4.0, 5.54, 15.06], [2.71, 8.4, 15.27], [7.0, 5.09, 15.54], [5.56, 7.68, 15.76], [7.93, 7.52, 17.32], [5.52, 5.35, 17.72], [3.18, 6.95, 17.71], [0.9, 4.9, 18.07], [4.08, 9.38, 19.66], [1.73, 7.22, 20.0], [7.06, 8.84, 20.13], [4.72, 6.68, 20.4], [7.08, 6.46, 22.01], [5.58, 9.1, 22.36], [2.4, 5.91, 22.42], [8.57, 8.59, 22.76], [3.25, 8.3, 24.32], [8.58, 6.21, 24.61], [6.21, 7.8, 24.81], [3.91, 5.6, 25.09], [5.33, 0.3, 3.06], [3.81, 1.76, 4.24], [2.3, 3.22, 5.4], [8.49, 4.7, 6.56], [6.15, 1.38, 7.73], [4.65, 2.85, 8.9], [3.18, 4.29, 10.12], [0.82, 0.98, 11.24], [7.0, 2.49, 12.31], [5.53, 4.06, 13.65], [0.91, 1.23, 15.85], [3.17, 4.53, 17.1], [4.69, 3.05, 18.32], [6.21, 1.57, 19.49], [0.05, 0.11, 20.61], [2.39, 3.44, 21.8], [3.9, 1.97, 22.97], [5.39, 0.53, 24.17], [7.75, 3.89, 25.31], [6.17, 5.1, 3.06], [4.65, 6.56, 4.24], [3.14, 8.02, 5.41], [9.34, 9.5, 6.56], [7.0, 6.17, 7.74], [5.49, 7.65, 8.9], [4.0, 9.11, 10.09], [1.64, 5.73, 11.22], [7.82, 7.33, 12.31], [6.3, 8.9, 13.59], [7.88, 7.45, 14.76], [4.03, 9.28, 17.12], [5.57, 7.82, 18.3], [7.08, 6.38, 19.46], [0.88, 4.9, 20.64], [3.24, 8.24, 21.78], [4.74, 6.77, 22.95], [6.24, 5.33, 24.16], [8.59, 8.69, 25.31], [7.28, 2.34, 14.89]], "top_of_the_easiest_route_A": [[5.3, 4.05, 1.02], [6.82, 1.18, 1.32], [2.38, 4.43, 1.5], [3.8, 1.88, 1.7], [5.43, 0.67, 26.75], [0.71, 0.08, 27.03], [3.82, 3.08, 27.09], [7.02, 2.82, 27.39], [6.14, 8.85, 1.02], [7.67, 5.98, 1.32], [3.22, 9.23, 1.5], [4.64, 6.68, 1.7], [6.27, 5.47, 26.75], [1.55, 4.88, 27.03], [4.67, 7.88, 27.09], [7.87, 7.62, 27.39], [1.46, 2.08, 0.71], [7.63, 3.55, 1.82], [1.59, 2.34, 26.37], [3.09, 0.71, 27.65], [2.31, 6.88, 0.71], [8.48, 8.35, 1.82], [2.43, 7.14, 26.37], [3.93, 5.51, 27.65], [1.46, 2.07, 3.27], [3.85, 4.25, 3.67], [6.16, 2.62, 3.71], [8.48, 4.73, 4.0], [5.31, 0.26, 5.62], [7.65, 2.41, 5.92], [2.32, 0.78, 6.05], [4.66, 2.94, 6.34], [2.31, 3.22, 7.96], [3.82, 0.57, 8.27], [7.0, 3.74, 8.36], [0.83, 1.08, 8.66], [6.18, 1.4, 10.28], [0.84, 3.53, 10.52], [3.19, 1.88, 10.7], [5.52, 4.08, 11.02], [3.19, 4.31, 12.65], [7.86, 4.89, 13.03], [4.72, 1.79, 12.99], [1.7, 2.1, 13.18], [3.36, 0.8, 15.14], [1.78, 3.64, 15.31], [7.82, 7.48, 14.62], [4.93, 3.02, 15.75], [7.02, 2.55, 17.49], [4.65, 0.51, 17.79], [2.37, 2.15, 17.79], [0.02, -0.05, 18.11], [3.22, 4.54, 19.67], [0.88, 2.38, 20.0], [6.22, 4.0, 20.1], [3.86, 1.85, 20.43], [6.24, 1.62, 22.04], [4.73, 4.27, 22.36], [1.56, 1.07, 22.42], [7.72, 3.76, 22.77], [2.41, 3.48, 24.33], [7.73, 1.4, 24.62], [5.36, 2.98, 24.82], [3.06, 0.78, 25.1], [2.31, 6.87, 3.26], [4.7, 9.05, 3.67], [7.0, 7.42, 3.71], [9.32, 9.53, 4.0], [6.15, 5.05, 5.61], [8.5, 7.21, 5.92], [3.17, 5.58, 6.06], [5.51, 7.74, 6.33], [3.16, 8.0, 7.95], [4.67, 5.36, 8.28], [7.84, 8.54, 8.34], [1.66, 5.88, 8.69], [7.0, 6.18, 10.24], [1.67, 8.3, 10.58], [4.04, 6.69, 10.72], [6.34, 8.9, 10.98], [3.99, 9.04, 12.62], [8.73, 9.66, 13.0], [5.52, 6.57, 12.99], [2.47, 6.95, 13.4], [4.04, 5.51, 15.06], [8.27, 3.59, 15.44], [6.15, 0.38, 15.61], [5.44, 7.73, 15.77], [7.83, 7.5, 17.36], [5.6, 5.3, 17.63], [3.18, 6.94, 17.72], [0.89, 4.76, 18.09], [4.06, 9.34, 19.68], [1.74, 7.17, 19.99], [7.05, 8.77, 20.14], [4.71, 6.64, 20.42], [7.08, 6.42, 22.01], [5.57, 9.07, 22.37], [2.4, 5.87, 22.42], [8.56, 8.55, 22.77], [3.25, 8.28, 24.32], [8.58, 6.2, 24.61], [6.21, 7.78, 24.82], [3.9, 5.59, 25.1], [5.33, 0.3, 3.05], [3.81, 1.78, 4.24], [2.31, 3.24, 5.4], [8.5, 4.73, 6.55], [6.16, 1.42, 7.73], [4.66, 2.9, 8.9], [3.17, 4.36, 10.1], [0.8, 1.02, 11.22], [7.01, 2.56, 12.4], [5.49, 4.08, 13.56], [1.66, 6.04, 15.83], [3.19, 4.46, 17.11], [4.71, 3.01, 18.31], [6.19, 1.49, 19.52], [0.03, 0.06, 20.64], [2.38, 3.4, 21.8], [3.9, 1.94, 22.98], [5.39, 0.51, 24.17], [7.75, 3.88, 25.31], [6.17, 5.1, 3.05], [4.65, 6.58, 4.24], [3.15, 8.04, 5.4], [9.35, 9.54, 6.55], [7.01, 6.21, 7.72], [5.5, 7.7, 8.87], [4.01, 9.16, 10.07], [1.68, 5.85, 11.28], [7.83, 7.4, 12.24], [6.29, 8.98, 13.57], [6.57, 5.42, 15.28], [4.03, 9.25, 17.13], [5.52, 7.78, 18.32], [7.06, 6.31, 19.45], [0.88, 4.85, 20.65], [3.23, 8.19, 21.8], [4.74, 6.74, 22.97], [6.23, 5.31, 24.17], [8.59, 8.68, 25.31], [2.51, 10.7, 15.72]]}, "notes_on_the_results": {"doubts": ["For Ag in place of Cu, with one Cu vacancy, at the boundary: its route along [01-1] passes a form with an atom on another element's site, and such routes weren't sought systematically.", "For Ag in place of Cu, with one Cu vacancy, at the boundary: its route along the normal to [01-1] passes a form with an atom on another element's site, and such routes weren't sought systematically.", "For Ag in place of Cu, with one Cu vacancy, in the perfect crystal: its route in any direction passes a form with an atom on another element's site, and such routes weren't sought systematically."]}, "run_times": ["search for forms and paths on the learned potential PET-MAD, 2 runs (143 atoms): 101 to 7,215 s each on 16 vCPUs (AMD EPYC, Intel Xeon).", "r²SCAN relaxations of forms, paths and saddles in the DFT code, 20 runs (143 atoms): 12 to 117 s each on one H100.", "force constants on the learned potential PET-MAD, from which DFT's optimiser starts, 17 runs (143 atoms): 29 to 314 s each on 8 vCPUs (AMD EPYC, Intel Xeon).", "search for forms and paths on the learned potential PET-MAD, 15 runs (95 to 143 atoms): 2 to 2,354 s each on 8 vCPUs (AMD EPYC, Intel Xeon).", "r²SCAN single point, with a search for lower electronic states, in the DFT code, 9 runs (143 atoms): 34 to 44 s each on one H100.", "PBEsol stresses of the perfect crystal, for its lattice, in the DFT code (6 atoms): 51 s on 16 vCPUs (AMD EPYC).", "PBEsol single point, with a search for lower electronic states, in the DFT code, 4 runs (143 atoms): 17 to 20 s each on one H100.", "RPBE stresses of the perfect crystal, for its lattice, in the DFT code (6 atoms): 49 s on 16 vCPUs (AMD EPYC).", "RPBE single point, with a search for lower electronic states, in the DFT code, 4 runs (143 atoms): 19 to 21 s each on one H100.", "r²SCAN single point, with a search for lower electronic states, in the DFT code (144 atoms): 30 s on one H200.", "PBEsol single point, with a search for lower electronic states, in the DFT code (144 atoms): 15 s on one H200.", "RPBE single point, with a search for lower electronic states, in the DFT code (144 atoms): 20 s on one H200.", "r²SCAN relaxations of forms, paths and saddles in the DFT code, 7 runs (95 atoms): 108 to 717 s each on 8 vCPUs (AMD EPYC 9755).", "r²SCAN single point, with a search for lower electronic states, in the DFT code, 7 runs (95 to 96 atoms): 247 to 611 s each on 8 vCPUs (AMD EPYC, AMD EPYC 9755).", "PBEsol single point, with a search for lower electronic states, in the DFT code, 3 runs (95 to 96 atoms): 120 to 190 s each on 8 vCPUs (AMD EPYC, AMD EPYC 9755).", "RPBE single point, with a search for lower electronic states, in the DFT code, 3 runs (95 to 96 atoms): 129 to 173 s each on 8 vCPUs (AMD EPYC, AMD EPYC 9755)."]}